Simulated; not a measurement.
{"formula": "Li2NdReN4", "space_group": "Pmn2_1", "property": "band gap", "method": {"name": "HSE06, without phonons or spin–orbit coupling, but for the values that name the coupling", "program": "our DFT code", "known_error": "In our tests on six semiconductors with 4f electrons in the core, HSE06's gap was narrower than the measured one, mostly an edge of absorption, by 0.35 eV on average and by up to 0.6."}, "notes": ["Real 4f levels can lie within the gap, and absorb light below it.", "Coordinates of k are in the reciprocal axes of the conventional cell.", "The remaining notes are on the crystal's structure and ground state.", "Nd is calculated as trivalent, with its 4f electrons held in the core, so their moment and levels are left out. Its PAW file is pslibrary's, regenerated with an added f projector that was set by agreement with VASP.", "The ground state's values with spin–orbit coupling are our DFT code's without it, plus the changes that VASP finds in r²SCAN, since our DFT code can't add it with our PAW files that hold 4f electrons in the core."], "structure": {"cell": {"a": 7.648, "b": 5.174, "c": 5.136}, "sites": [["Li", "4b", 0.2463, 0.2131, 0], ["Nd", "2a", 0, 0.213, 0.5003], ["Re", "2a", 0, 0.697, 0.0103], ["N", "2a", 0, 0.3509, 0.9536], ["N", "2a", 0, 0.728, 0.3623], ["N", "4b", 0.1948, 0.8428, 0.8754]], "relaxed_in": "r²SCAN", "starting_structure": "a calculated one from the Alexandria database"}, "values": {"band_gap_eV": 3.23, "gap_type": "direct", "valence_top_at": "zone-boundary point k = (0, 0.5, 0)", "conduction_bottom_at": "zone-boundary point k = (0, 0.5, 0)", "least_direct_gap_eV": 3.23, "band_gap_with_spin_orbit_eV": 3.21, "least_direct_gap_with_spin_orbit_eV": 3.21}, "ground_state": {"method": "r²SCAN", "program": "our DFT code", "energy_above_hull_meV_per_atom": 0, "band_gap_eV": 2.59, "band_gap_with_spin_orbit_eV": 2.57, "magnetic_order_without_4f_moments": "none"}, "notes_on_the_results": {"notes": ["The gap with spin–orbit coupling is HSE06's, less the 0.02 eV that the coupling takes from the gap in VASP's r²SCAN on this structure. That is only an estimate. The least direct gap with it is estimated in the same way. The coupling can't be added in our DFT code, since our PAW files with 4f electrons in the core are only scalar-relativistic."]}, "run_times": {"this_property": ["Our DFT code, HSE06 single point with band energies (16 atoms, 75 k-points, bands at 7 k-points): 3.1 min on 16 vCPUs (Intel Xeon)."]}}